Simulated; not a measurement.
{"formula": "Pd13Te3", "space_group": "Fd-3m", "property": "a calculation that gave no result", "of": {"calculation": "the Boltzmann equation for a metal", "settings": {"spin-orbit": false, "functional": "r2SCAN"}}, "method": {"name": "An attempt at harmonic phonons and their coupling to the electrons by linear response in r²SCAN, without spin–orbit coupling, and then at the Boltzmann equation", "program": "dft"}, "structure": {"origin_choice": 2, "cell": {"a": 12.788}, "sites": [["Pd", "8a", 0.125, 0.125, 0.125], ["Pd", "16d", 0.5, 0.5, 0.5], ["Pd", "32e", 0.2605, 0.2605, 0.2605], ["Pd", "48f", 0.3623, 0.125, 0.125], ["Te", "8b", 0.375, 0.375, 0.375], ["Te", "16c", 0, 0, 0]], "relaxed_in": "r²SCAN", "starting_structure": "a measured one from the Crystallography Open Database"}, "ground_state": {"method": "r²SCAN", "program": "dft", "energy_above_hull_meV_per_atom": 9, "magnetic_order": "none"}, "notes_on_the_results": {"notes": ["It was stopped before it finished."]}, "run_times": {"this_calculation": ["r²SCAN single point, 2 runs (32 atoms): 17 s (16 k-points) and 2.0 min (6×6×6 k-mesh) on 4 vCPUs (Intel Xeon).", "r²SCAN relaxation (32 atoms, 4×4×4 k-mesh, 2 steps): 19 s on 4 vCPUs (Intel Xeon 6975P-C).", "r²SCAN DFPT electron–phonon coupling with its ground state, Boltzmann resistivity and Eliashberg equations, unfinished (32 atoms, 108 k-points, 4-point q-mesh): 20 h on 60 vCPUs (Intel Xeon).", "Together these used 1200 vCPU-hours."]}}